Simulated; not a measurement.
{"formula": "SmTaO4", "space_group": "P2/c", "property": "Seebeck coefficient against doping and temperature", "of": {"carriers": "holes"}, "method": {"name": "Boltzmann equation at a constant relaxation time, on HSE06's bands without spin–orbit coupling, as our own script fitted them to its levels and r²SCAN's", "program": "Our DFT code and BoltzTraP2 26.3.1", "known_error": "In our only tests with gaps over 1 eV in r²SCAN, on three oxides and TiCoSb, whose gaps reach 2.2 eV, it fell short of all 14 measured coefficients, typically by a third. Those tests were with spin–orbit coupling."}, "notes": ["BoltzTraP2 interpolated the bands from 249 k-points that symmetry leaves distinct, and misses further points near the edges by about 2 meV.", "Each mass is that of one parabolic band with as many holes and the same conductivity or Seebeck coefficient.", "The values without an axis are for grains of all orientations side by side. In so low a symmetry the axes are the conductivity's principal ones, which are found anew at each doping and temperature.", "While one sign of carrier conducts, the coefficient depends on how the relaxation time changes with energy, and not on its length. The second set of values has scattering in proportion to the density of states, which in doped crystals missed measurements by more, nearly always falling short, and sometimes had the wrong sign.", "Doping only moves the Fermi level in the static crystal's bands, which is crude at 10²¹ per cm³. Phonon drag and polarons are left out, and whether the crystal can be so doped or so heated isn't calculated.", "The remaining notes are on the crystal's structure and ground state.", "Sm is calculated as trivalent, with its 4f electrons held in the core, so their moment and levels are left out. Its PAW file is pslibrary's, regenerated with an added f projector that was set by agreement with VASP.", "Sm's empty 4f level may really lie below the conduction band, and narrow the gap.", "The gap in r²SCAN is usually too narrow, unless a real 4f level lies inside it.", "The ground state's values with spin–orbit coupling are our DFT code's without it, plus the changes that VASP finds in r²SCAN, since our DFT code can't add it with our PAW files that hold 4f electrons in the core."], "caution": "Some of these results are doubtful; see the notes after them.", "structure": {"cell": {"a": 5.195, "b": 5.54, "c": 5.388, "beta": 96.7}, "sites": [["Sm", "2e", 0, 0.2355, 0.25], ["Ta", "2f", 0.5, 0.6905, 0.25], ["O", "4g", 0.255, 0.089, 0.6063], ["O", "4g", 0.2721, 0.4383, 0.99]], "relaxed_in": "r²SCAN", "starting_structure": "a calculated one from the Materials Project"}, "values": {"net_doping_per_cm3": [1e+18, 1e+19, 1e+20, 1e+21], "seebeck_coefficient_microvolt_per_K": {"300 K": [592, 395, 208, 76], "600 K": [712, 515, 321, 160], "900 K": [800, 601, 405, 226]}, "seebeck_coefficient_with_scattering_by_density_of_states_microvolt_per_K": {"300 K": [525, 329, 148, 19], "600 K": [626, 428, 234, 64], "900 K": [696, 498, 302, 118]}, "seebeck_coefficient_by_axis_microvolt_per_K": {"best conducting": {"300 K": [595, 398, 210, 68], "600 K": [701, 503, 309, 139], "900 K": [776, 578, 382, 200]}, "second": {"300 K": [597, 400, 213, 86], "600 K": [726, 528, 334, 175], "900 K": [815, 617, 421, 241]}, "third": {"300 K": [578, 382, 196, 88], "600 K": [730, 532, 341, 200], "900 K": [837, 639, 444, 267]}}, "conductivity_over_relaxation_time_1e18_per_ohm_m_s": {"300 K": [0.014, 0.14, 1.3, 11], "600 K": [0.011, 0.11, 1.0, 8.6], "900 K": [0.0077, 0.077, 0.76, 6.8]}, "conductivity_over_relaxation_time_by_axis_1e18_per_ohm_m_s": {"best conducting": {"300 K": [0.024, 0.24, 2.3, 19], "600 K": [0.018, 0.18, 1.8, 14], "900 K": [0.012, 0.12, 1.2, 10]}, "second": {"300 K": [0.0098, 0.098, 0.96, 8.4], "600 K": [0.0081, 0.081, 0.8, 7.0], "900 K": [0.0063, 0.063, 0.62, 5.7]}, "third": {"300 K": [0.0077, 0.076, 0.71, 5.1], "600 K": [0.0058, 0.058, 0.56, 4.9], "900 K": [0.0048, 0.048, 0.48, 4.5]}}, "fermi_level_below_the_valence_band_top_eV": {"300 K": [-0.11, -0.05, 0.02, 0.14], "600 K": [-0.29, -0.17, -0.05, 0.1], "900 K": [-0.52, -0.34, -0.16, 0.04]}, "conductivity_mass_in_electron_masses": {"300 K": [2.0, 2.1, 2.1, 2.6], "600 K": [2.6, 2.6, 2.7, 3.3], "900 K": [3.6, 3.6, 3.7, 4.2]}, "seebeck_mass_in_electron_masses": {"300 K": [2.2, 2.2, 2.2, 2.6], "600 K": [2.7, 2.7, 2.8, 3.4], "900 K": [3.6, 3.6, 3.6, 4.0]}, "highest_power_factor_over_relaxation_time_1e10_W_per_m_K2_s": {"300 K": 6.9, "600 K": 22, "900 K": 35}, "doping_at_that_power_factor_per_cm3": {"300 K": 4e+20, "600 K": 1e+21, "900 K": 1e+21}, "seebeck_coefficient_at_that_power_factor_microvolt_per_K": {"300 K": 122, "600 K": 160, "900 K": 226}, "gap_of_these_bands_eV": 5.63}, "ground_state": {"method": "r²SCAN", "program": "our DFT code", "energy_above_hull_meV_per_atom": 0, "magnetic_order_without_4f_moments": "none"}, "notes_on_the_results": {"notes": ["The bands are r²SCAN's, corrected by a fit to HSE06's own levels at 62 k-points. Near the edges the fit misses a point that is left out of it by about 3 meV, on average.", "The bands have a gap of 5.63 eV, against a gap of 4.53 eV in r²SCAN. The 4f electrons of Sm are held in the core. That leaves out their moments, which would scatter the carriers, and their levels, which may lie in the gap and trap them.", "Within 0.3 eV of their top, the valence bands have maxima at Γ (one valley), at Γ (one valley, 0.21 eV lower), at a point near k = (0.32, 0.5, −0.28) (2 valleys, 0.21 eV lower), at a point near k = (0.32, 0, −0.03) (2 valleys, 0.28 eV lower) and further off at other points. Here k is in the reciprocal axes of the conventional cell. Valleys with a barrier of under 15 meV between them count as one.", "These bands leave out spin–orbit coupling, which our DFT code can't give with the PAW files that we made to hold 4f in the core. It would change the coefficient wherever it splits or moves a band's edge. In VASP's r²SCAN, the bands have a gap of 4.47 eV with it, and a gap of 4.52 eV without.", "The highest power factor is sought among the dopings of 10¹⁷ to 10²¹ per cm³ that give the coefficient the carriers' own sign, and leave the Fermi level within 0.5 eV of the gap. At 600 and 900 K it is still rising at one of those limits."]}, "run_times": {"this_property": ["Our DFT code, r²SCAN single point with band energies, 4 runs (12 atoms, 60 k-points): from 5 s (bands at 14 k-points) to 12 s (bands at 75 k-points) on 4 vCPUs (AMD EPYC), summing to 32 s.", "Our DFT code, r²SCAN single point with band energies (12 atoms, 60 k-points, bands at 192 k-points): 9 s on 16 vCPUs (AMD EPYC).", "Gaussian-process model of a hybrid's correction to the bands, 3 runs: 2 s each on 4 vCPUs (AMD EPYC), summing to 6 s.", "Our DFT code, HSE06 single point with band energies, 2 runs (12 atoms, 36 k-points, light settings): 2.1 min (bands at 20 k-points) and 2.7 min (bands at 28 k-points) on 16 vCPUs (AMD EPYC).", "BoltzTraP2, band interpolation and Boltzmann transport (12 atoms, 12 bands, 249 irreducible k-points): 8 s on 4 vCPUs (AMD EPYC).", "BoltzTraP2, band interpolation and search for valleys (12 atoms, 12 bands, 249 irreducible k-points): 4 s on 4 vCPUs (AMD EPYC).", "Together these used 83 vCPU-minutes."]}}